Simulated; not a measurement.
{"formula": "CuGaTe2", "space_group": "I-42d", "property": "the gap in a hybrid whose exact exchange follows the crystal's screening at every distance", "method": {"name": "a range-separated dielectric-dependent hybrid, starting from the crystal as relaxed in r²SCAN+rVV10", "program": "dft", "run_in": "DD-RSH-CAM with spin–orbit coupling", "in_general": "DD-RSH-CAM (Chen et al., 2018, Phys. Rev. Materials 2, 073803) has full exact exchange at short range, and at long range a share 1/ε∞, by r²SCAN. Elements beyond Ni bring spin–orbit coupling, except beside some lanthanides. Zero-point motion is omitted. On 37 semiconductors without O or Cu, at measured cells, its mean error was 0.16 eV, and plain HSE06's 0.22. Many oxides' gaps are 0.5 to 1 eV too wide. The DFT code gives the permittivity, the screening and the levels. Our own scripts fit the range, and find the band edges, taking levels between the k-mesh's points from a like hybrid of shorter range.", "caveats": ["In our tests DD-RSH-CAM gives Cu₂O its measured gap, but makes those of CuCl, CuBr and CuI 0.5 to 0.8 eV too wide."]}, "notes": ["In our tests DD-RSH-CAM gives Cu₂O its measured gap, but makes those of CuCl, CuBr and CuI 0.5 to 0.8 eV too wide."], "values": {"band_gap_by_DD-RSH-CAM_in_eV": 1.47, "excess_of_the_least_direct_gap_over_the_band_gap_by_DD-RSH-CAM_in_eV": 0, "electronic_permittivity_by_r²SCAN": 11.56, "inverse_range_of_the_screening_in_Å⁻¹": 1.18}, "structure": {"cell": {"a": 6.002, "c": 11.954}, "sites": [["Cu", "4a", 0, 0, 0], ["Ga", "4b", 0, 0, 0.5], ["Te", "8d", 0.2382, 0.25, 0.125]], "relaxed_in": "r²SCAN+rVV10", "starting_structure": "a calculated one from the Materials Project"}, "notes_on_the_results": {"notes": ["The DFT code calculated the crystal as relaxed in r²SCAN+rVV10, with no atom moved, and made its orbitals self-consistent in the dielectric-dependent hybrid DD-RSH-CAM. Here its share of exact exchange falls from 100% at short range to 8.7% at long range, and the rest is PBE's. The share is half way down when two electrons are 0.40 Å apart.", "The share at long range is the inverse of the electronic permittivity, which by perturbation theory in r²SCAN is 11.6, the mean of the principal values 11.6, 11.6 and 11.6.", "The inverse range, μ = 1.18 Å⁻¹, is fitted to the screening, as calculated at 898 wavevectors in the random-phase approximation on r²SCAN's bands.", "Band gap in DD-RSH-CAM, with spin–orbit coupling: 1.47 eV, direct, at Γ. Without the coupling the band gap is 1.73 eV."]}, "run_times": {"this_calculation": ["r²SCAN DFPT permittivity and Born charges with their ground state (8 atoms, 200 k-points, 800-point k-mesh for the field's response in a reduced basis): 7.7 min on 16 vCPUs (Intel Xeon).", "r²SCAN DFPT permittivity and Born charges with their ground state (8 atoms, 800 k-points, 1,920-point k-mesh for the field's response in a reduced basis): 20 min on 32 vCPUs (AMD EPYC).", "RPA@r²SCAN dielectric matrix at one q-point with its ground state (8 atoms, 4 k-points, 898 empty bands, 150 eV screening cutoff): 26 s on 16 vCPUs (Intel Xeon).", "DD-RSH-CAM single point (8 atoms, 75 k-points): 36 s on 16 vCPUs (AMD EPYC).", "DD-RSH-CAM's screened stand-in single point with band energies (8 atoms, 75 k-points, bands at 3 k-points): 63 s on 16 vCPUs (AMD EPYC).", "r²SCAN+SOC single point with band energies (8 atoms, 75 k-points, with a search for the band edges over many further k-points): 45 s on 16 vCPUs (AMD EPYC).", "DD-RSH-CAM+SOC single point (8 atoms, 75 k-points): 3.8 min on 16 vCPUs (AMD EPYC).", "Together these used 15 vCPU-hours."]}}